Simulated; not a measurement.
{"formula": "CdMoTeO6", "space_group": "P-42_1m", "property": "the gap and the moments in HISS, a hybrid with two range separations", "method": {"name": "a middle-range hybrid, starting from the crystal as relaxed in r²SCAN+rVV10", "program": "dft", "run_in": "HISS", "in_general": "HISS has exact exchange only at middle range (Lucero et al., 2012). Spin–orbit coupling and zero-point motion are left out. Allowing for those, in our tests it usually beat HSE06 in main-group semiconductors above 1.5 eV (tetrahedral ones mostly within 0.3), copper and silver halides, and wide-gap ionic crystals, though there it stays too narrow. Narrower gaps were too wide, and transition-metal oxides' by up to 3 eV. The DFT code gives the levels and the moments, and our own scripts find the band edges among them.", "caveats": ["The authors of HISS fitted its three parameters partly to the band gaps of a small set of solids, and this crystal may have been among them."]}, "notes": ["The DFT code calculated the crystal as relaxed in r²SCAN+rVV10, with no atom moved, in HISS, which has exact exchange only at middle range, on PBE: at most 36%, where two electrons are 0.8 Å apart, and none where they meet or are far apart."], "values": {"band_gap_by_HISS_in_eV": 4.83, "excess_of_the_least_direct_gap_over_the_band_gap_by_HISS_in_eV": 0.1}, "structure": {"cell": {"a": 5.261, "c": 8.991}, "sites": [["Cd", "2a", 0, 0, 0], ["Mo", "2c", 0, 0.5, 0.3155], ["Te", "2c", 0, 0.5, 0.7383], ["O", "4e", 0.1821, 0.6821, 0.4321], ["O", "4e", 0.2823, 0.7823, 0.7869], ["O", "4e", 0.306, 0.806, 0.1258]], "relaxed_in": "r²SCAN+rVV10", "starting_structure": "a measured one from the Crystallography Open Database"}, "notes_on_the_results": {"notes": ["Band gap (HISS): 4.83 eV, indirect, from A to a point near k = (0.46, 0, 0.5). The least direct gap is 4.93 eV, at a point near k = (0.46, 0, 0.5). r²SCAN+rVV10's own gap is 3.46 eV, from a point near k = (0.21, 0, 0.5) to a point near k = (0.46, 0, 0.5), and its least direct gap is 3.54 eV. Here k is in the reciprocal axes of the conventional cell."]}, "run_times": {"this_calculation": ["HISS single point with band energies (18 atoms, 32 k-points, bands at 3 k-points): 59 s on 16 vCPUs (AMD EPYC)."]}}